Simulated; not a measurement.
{"formula": "C12H12Cl3N2Sb", "space_group": "P-1", "property": "band gap", "method": {"name": "HSE06, without phonons or spin–orbit coupling, but for the values that name the coupling", "program": "dft", "known_error": "In our tests on 150 semiconductors to which it gave 1 to 4 eV, HSE06 missed the measured gap by 0.3 eV on average, and was up to about 1 eV too narrow in ionic ones."}, "notes": ["The change that spin–orbit coupling makes to the gap is from HSE06 made self-consistent with it.", "Coordinates of k are in the reciprocal axes of the conventional cell."], "values": {"band_gap_eV": 3.68, "gap_type": "direct", "valence_top_at": "zone-boundary point k = (0.5, 0.5, 0)", "conduction_bottom_at": "zone-boundary point k = (0.5, 0.5, 0)", "least_direct_gap_eV": 3.68, "band_gap_with_spin_orbit_eV": 3.66, "least_direct_gap_with_spin_orbit_eV": 3.66}, "structure": {"cell": {"a": 8.856, "b": 9.083, "c": 9.607, "alpha": 73.62, "beta": 74.04, "gamma": 76.96}, "sites": [["N", "2i", 0.0823, 0.0746, 0.2368], ["N", "2i", 0.2882, 0.2445, 0.7533], ["H", "2i", 0.0619, 0.4329, 0.2785], ["H", "2i", 0.1062, 0.7656, 0.6884], ["H", "2i", 0.1089, 0.3698, 0.8829], ["H", "2i", 0.2665, 0.5769, 0.8512], ["H", "2i", 0.2832, 0.9257, 0.1628], ["H", "2i", 0.3218, 0.419, 0.4012], ["H", "2i", 0.3186, 0.5247, 0.1294], ["H", "2i", 0.3454, 0.6735, 0.4157], ["H", "2i", 0.4685, 0.1125, 0.123], ["H", "2i", 0.4985, 0.2904, 0.3492], ["H", "2i", 0.4799, 0.1322, 0.624], ["H", "2i", 0.4903, 0.3859, 0.0854], ["C", "2i", 0.0212, 0.2132, 0.2689], ["C", "2i", 0.1153, 0.3229, 0.2491], ["C", "2i", 0.2305, 0.3655, 0.8167], ["C", "2i", 0.2401, 0.0395, 0.1868], ["C", "2i", 0.2788, 0.2903, 0.1937], ["C", "2i", 0.3184, 0.4802, 0.7987], ["C", "2i", 0.3414, 0.1439, 0.1643], ["C", "2i", 0.3821, 0.4086, 0.1692], ["C", "2i", 0.429, 0.4046, 0.3135], ["C", "2i", 0.438, 0.2319, 0.6732], ["C", "2i", 0.4661, 0.6584, 0.3496], ["C", "2i", 0.4737, 0.471, 0.7115], ["Sb", "2i", 0.0836, 0.0838, 0.783], ["Cl", "2i", 0.0477, 0.6914, 0.3826], ["Cl", "2i", 0.22, 0.814, 0.9548], ["Cl", "2i", 0.2635, 1.0027, 0.5698]], "relaxed_in": "r²SCAN+rVV10", "starting_structure": "a measured one from the Crystallography Open Database"}, "ground_state": {"method": "r²SCAN+rVV10", "program": "dft", "energy_above_hull_meV_per_atom": 190, "band_gap_eV": 2.88, "band_gap_with_spin_orbit_eV": 2.87, "magnetic_order": "none"}, "run_times": {"this_property": ["HSE06 single point with band energies (60 atoms, 12 k-points, bands at 4 k-points): 42 s on 32 vCPUs (AMD EPYC).", "HSE06 single point (60 atoms, 8 k-points): 24 s on 32 vCPUs (AMD EPYC).", "HSE06+SOC single point (60 atoms, 8 k-points): 1.8 min on 32 vCPUs (AMD EPYC).", "Together these used 93 vCPU-minutes."]}}